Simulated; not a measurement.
{"formula": "Ba2RhPdZn6", "space_group": "Fm-3m", "property": "optical response and colour of a metal", "method": {"name": "r²SCAN", "program": "dft", "known_error": "In our tests on 21 metals, its reflectance near 633 nm missed the measured one by 4 percentage points in the median, but by 19 to 28 in copper, TiN and AuAl₂, and in an earlier test by 38 in VN."}, "notes": ["The spectrum is that of independent particles, without local fields or spin–orbit coupling. The free electrons' damping isn't calculated, but taken as 0.1 eV. The transitions between bands are smeared by 0.1 eV, and their lifetimes, which would smooth peaks and dips, are left out.", "A reflectance is a flat surface's at normal incidence, and the colour is that of its mirror reflection in daylight. They and ε are means over polarisations. The film is free-standing and has that mean ε, and the sunlight is AM1.5G. The sphere is far smaller than the wavelength, and a value for a range is a mean over photon energy.", "The lowest plasmon is taken as the first energy at which ε₁ rises through zero with an ε₂ under 2, or under 5 if that zero is sharp. The strongest peak of energy loss can lie far higher."], "values": {"unscreened_plasma_energy_of_free_electrons_eV": 3.54, "lowest_plasmon_eV": 1.2, "interband_onset_eV": null, "width_of_clear_window_above_plasmon_eV": 0.0, "reflectance_percent": {"450 nm": 52, "550 nm": 38, "633 nm": 35, "650 nm": 35}, "permittivity_at_633_nm": {"ε1": 7.9, "ε2": 9.2}, "interband_ε2": {"0.5 eV": 14, "0.75 eV": 26, "1 eV": 6.3, "1.25 eV": 3.6, "1.5 eV": 7.5, "2 eV": 9.1, "3 eV": 12, "5 eV": 5.7}, "colour_CIELAB": {"L*": 69, "a*": -1, "b*": -14, "C*": 14}, "sunlight_absorbed_by_an_opaque_piece_percent": 56, "daylight_through_a_10_nm_film_percent": 35, "absorption_of_a_small_sphere_in_water_um2_per_um3": {"400 to 700 nm": 14, "700 to 1350 nm": 11}, "mean_interband_ε2_from_800_to_2500_nm": 12}, "structure": {"cell": {"a": 9.751}, "sites": [["Ba", "8c", 0.25, 0.25, 0.25], ["Rh", "4a", 0, 0, 0], ["Pd", "4b", 0.5, 0.5, 0.5], ["Zn", "24e", 0.2482, 0, 0]], "relaxed_in": "r²SCAN", "starting_structure": "a calculated one from the Alexandria database"}, "ground_state": {"method": "r²SCAN", "program": "dft", "energy_above_hull_meV_per_atom": 38, "magnetic_order": "none"}, "notes_on_the_results": {"notes": ["With the transitions between bands, the lowest plasmon lies at 1.20 eV, where the mean ε₁ rises through zero and ε₂, with the free electrons' part, is 4.4. With such a loss a zero counts only if its width is under a fifth of its energy, and this one's width is 0.23 eV, which depends on the assumed damping.", "Up to 8 eV, the mean ε₂ of the transitions between bands has local peaks of 31 at 0.7 eV and 21 at 2.6 eV. It is already over 1 at 0.3 eV, the lowest energy that is looked at, so no onset is given. It is over 1 at the plasmon, so no clear window, in which it would stay under 1, opens there.", "Between 0.5 and 5 eV, a small sphere of it in water absorbs with its most prominent peak at 1.14 eV, where its cross-section for each volume is 24 μm² per μm³ and ε is −2.5 + 4.9i. By 5 eV that cross-section has risen further, to 83. The sphere's plasmon needs ε₁ near −3.5 and a small ε₂."]}, "run_times": {"this_property": ["r²SCAN single point with independent-particle optics (10 atoms, 7×7×7 k-mesh, 150 bands, k·p interpolation between the k-points): 66 s on 4 vCPUs (AMD EPYC)."]}}